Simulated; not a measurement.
{"formula": "YbAc2Mg", "space_group": "Fm-3m", "property": "Bader charges", "method": {"name": "r²SCAN, with Bader's analysis of the density", "program": "our DFT code", "known_error": "In our tests on over 100 crystals, our DFT code's and VASP's mean charges of an element differed by 0.01 e in the median, and by about 0.3 e at most, in perchlorates, where our DFT code's match a calculation with all the electrons."}, "notes": ["A Bader charge is not an oxidation state: in a salt it's usually smaller, and in an alloy it also counts how the atoms share the space.", "Our own script averages the atoms' charges, and gives any maximum of the density on a bond between two like atoms of a non-metal or metalloid to those atoms.", "Electrons between the atoms, as in an electride, count as an atom's unless the density has a maximum there.", "The values leave out spin–orbit coupling.", "The remaining notes are on the crystal's structure and ground state.", "r²SCAN binds trivalent Yb too weakly, by about 0.6 eV for each Yb atom beyond its usual error, and divalent YbCl₂ by 0.4, in our tests against measurement. It also puts Yb's filled 4f levels too high, which narrows the gap of a compound of divalent Yb or closes it."], "caution": "The crystal's structure or ground state is in some doubt; see the notes after the results.", "values": {"mean_charges_e": {"Yb": -0.22, "Ac": 0.39, "Mg": -0.56}, "mean_basin_volumes_Å3": {"Yb": 35.8, "Ac": 40.9, "Mg": 31.4}}, "structure": {"cell": {"a": 8.416}, "sites": [["Yb", "4a", 0, 0, 0], ["Ac", "8c", 0.25, 0.25, 0.25], ["Mg", "4b", 0.5, 0.5, 0.5]], "relaxed_in": "r²SCAN", "starting_structure": "a calculated one from the Alexandria database"}, "ground_state": {"method": "r²SCAN", "program": "our DFT code", "energy_above_hull_meV_per_atom": 0, "magnetic_order": "none"}, "notes_on_the_results": {"notes": ["The remaining notes are on the crystal's structure and ground state.", "By learned potentials' estimate, a mixture with YbAc₉ (structure by analogy, space group Amm2), which is not calculated here, lies about 6 meV per atom below the lowest calculated mixture of competing phases. That is too little for an estimate to count, so the energy above the hull may be too low. The estimate rests on a structure that a learned potential relaxed, and DFT didn't.", "Spin–orbit coupling takes the ground state's density of states at the Fermi level from 0.73 to 1.18 per eV per atom. So large a change may come from a sharp peak, and is then unreliable."]}, "run_times": {"this_property": ["Our DFT code, r²SCAN single point with Bader charges (4 atoms, 11×11×11 k-mesh): 20 s on 4 vCPUs (Intel Xeon)."]}}